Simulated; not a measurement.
{"formula": "AgSeH", "space_group": "Aem2", "property": "relaxed structure and formation energy", "method": {"name": "r²SCAN+rVV10", "program": "dft", "known_error": "On layered crystals in our tests, it missed measured formation enthalpies by 0.08 eV per atom and volumes by 1.9% on average. Its competing phases and elements may have used any of our builds. Put on one zero, their energies agreed within 0.13 meV per atom in nine of ten, but about one magnetic run in fifty ended in another state."}, "notes": ["The hull is built from a list of measured and predicted phases of these elements, in the same method. Most of those were relaxed by a learned potential and then loosely by DFT, which in a few left the potential's cell as it was.", "In our tests the cohesive energies of 22 transition metals missed by 0.4 eV per atom on average, and a compound carries its elements' errors in proportion.", "The formation energy leaves out zero-point energy, which matters with so much hydrogen.", "The formation energy is relative to fcc Ag, H₂ molecules and trigonal Se.", "Our list of phases has no other structure of this formula, so none was compared.", "r²SCAN+rVV10 puts Cu's and Ag's filled d levels too high, so such a compound's gap is typically 0.6 to 1.1 eV too narrow, and can close."], "values": {"formation_energy_eV_per_atom": -0.032, "energy_above_hull_meV_per_atom": 41, "cohesive_energy_eV_per_atom": 2.77, "band_gap_eV": 1.25, "gap_is_direct": false, "least_direct_gap_eV": 1.85, "density_g_per_cm3": 5.2, "volume_Å3_per_atom": 20.0, "magnetic_order": "none", "dimensions_of_bonding": 2, "is_polar": true, "nearest_neighbours_Å": {"H–Se": 1.47, "Ag–Se": 2.52}, "neighbours": {"Ag": "2 Se at 2.52 Å (177° apart) and 4 Ag (2 at 2.96 and 2 at 2.97 Å)", "H": "1 Se at 1.47 Å, facing 1 Se at 2.92 Å (Se–H···Se 132°)", "Se": "1 H at 1.47 Å and 2 Ag at 2.52 Å (Ag–Se–Ag 72°)"}, "lowest_mixture_of_other_formulas": [{"formula": "H2", "space_group": "I4/mmm", "share_of_atoms": 0.333, "formation_energy_eV_per_atom": -0.004, "structure_is_from": "the Materials Project"}, {"formula": "AgSe2", "space_group": "Pa-3", "share_of_atoms": 0.333, "formation_energy_eV_per_atom": -0.088, "structure_is_by_analogy": true}, {"formula": "Ag2Se", "space_group": "P2_12_12_1", "share_of_atoms": 0.333, "formation_energy_eV_per_atom": -0.125, "structure_is_from": "the Materials Project"}], "energy_above_that_mixture_meV_per_atom": 41}, "structure": {"cell": {"a": 6.828, "b": 5.921, "c": 5.935}, "sites": [["Ag", "4a", 0, 0, 0], ["H", "4c", 0.3371, 0.25, 0.2321], ["Se", "4c", 0.2976, 0.25, 0.9881]], "relaxed_in": "r²SCAN+rVV10", "before_relaxation": {"source": "a calculated one from the Alexandria database", "space_group": "Aem2", "cell": {"a": 7.129, "b": 6.374, "c": 6.328}, "sites": [["Ag", "4a", 0, 0, 0], ["H", "4c", 0.3126, 0.25, 0.2183], ["Se", "4c", 0.2757, 0.25, 0.9869]]}}, "notes_on_the_results": {"notes": ["DFT reaches this structure both by itself and after a learned potential has taken the relaxation's first steps. No distortion of lower symmetry was looked for, except any that an order of spins or orbitals brings, so the crystal may be unstable against one.", "The strongest bonds, judged by their lengths, form layers, and the shortest contact between those is H–Se at 2.92 Å.", "No moments survive from a start with parallel spins.", "The band gap is indirect, from the zone-boundary point k = (0.5, 0, 0) to the zone-boundary point k = (0, 0, 1). The least direct gap lies at the zone-boundary point k = (0, 0, 1). Here k is in the reciprocal axes of the conventional cell."]}, "run_times": {"relaxation_and_ground_state": ["The learned potential PET-MAD, first guess at the structure, which DFT may not use (6 atoms): 13 s on 4 vCPUs (AMD EPYC).", "r²SCAN+rVV10 single point, 2 runs (6 atoms, 72 k-points, spin-polarised): 10 s each on 4 vCPUs (Intel Xeon).", "r²SCAN+rVV10 relaxation, 4 runs (6 atoms): from 12 s (48 k-points, 7 steps) to 21 s (72 k-points, 6 steps) on 4 vCPUs (Intel Xeon), summing to 66 s.", "r²SCAN+rVV10 relaxation (6 atoms, 392 k-points, 6 steps): 39 s on 16 vCPUs (Intel Xeon).", "r²SCAN+rVV10 single point with band energies, 2 runs (6 atoms, 72 k-points): 11 s (bands at 23 k-points) and 18 s (bands at 100 k-points) on 4 vCPUs (Intel Xeon).", "Together these used 19 vCPU-minutes."]}}